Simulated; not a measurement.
{"formula": "V2WO6", "space_group": "P4_2/mnm", "property": "thermal expansion", "method": {"name": "the quasi-harmonic approximation to first order (Grüneisen's relation), by finite displacements in r²SCAN+U", "program": "The DFT code for the forces and stresses, with our own scripts for the phonons and their sums", "known_error": "In our test of r²SCAN on 31 insulators without moments, mostly simple and all bonded in three dimensions, which left out unsettled results, the mean coefficient near 300 K was typically 9% from the measured one, and nine in ten were within 20%."}, "notes": ["The values leave out spin–orbit coupling.", "The remaining notes are on the crystal's structure and ground state.", "In our tests on oxides, the gap in r²SCAN with a U missed measured ones by 0.5 eV on average, and was about as often too wide as too narrow.", "r²SCAN+U can choose the wrong magnetic order, or give one to a crystal that really has none."], "structure": {"cell": {"a": 4.627, "c": 8.963}, "sites": [["V", "4e", 0, 0, 0.3345], ["W", "2a", 0, 0, 0], ["O", "4f", 0.2924, 0.2924, 0], ["O", "8j", 0.3025, 0.3025, 0.3408]], "relaxed_in": "r²SCAN+U (U = 1 eV on V and 3 eV on W)", "starting_structure": "a measured one from the Crystallography Open Database"}, "values": {"mean_linear_expansion_at_300_K_1e-6_per_K": null}, "ground_state": {"method": "r²SCAN+U", "program": "dft", "energy_above_hull_meV_per_atom": 0, "magnetic_order": "antiferromagnetic"}, "notes_on_the_results": {"notes": ["The expansion isn't settled, since its modes vary too much over the zone: a set of wavevectors and a finer one give mean linear coefficients of 4.9 and 7.1 × 10⁻⁶/K, and differ by up to 4.8 along an axis. The numbers that follow may be far off, and aren't counted as results. The phonons are frozen waves at 3 special wavevectors, in supercells of up to 36 atoms, with the crystal pulled and pushed by up to 0.8%. As a check, a set that samples the zone more coarsely (one special wavevector, in a supercell of 36 atoms) gives a mean coefficient of 4.9 × 10⁻⁶/K and a mean Grüneisen parameter of 1.12, both at 300 K. Along an axis the two sets' coefficients differ by up to 4.8 × 10⁻⁶/K. Both sets were chosen by the learned potential PET-OMat, which gives 7.4 × 10⁻⁶/K for the mean coefficient at 300 K, on a structure that the potential relaxed and DFT didn't.", "At 300 K the mean linear coefficient is 7.1 × 10⁻⁶/K: 9.0 across c and 3.3 along c. The mean coefficient is 5.7 at 200 K, 7.8 at 400 K, 8.2 at 500 K, 8.6 at 700 K, 8.8 at 1000 K and 8.9 at 1300 K, and averages 8.4 from 300 to 1000 K. The modes and the stiffness are kept as at 0 K, so above 300 K a real crystal's coefficient usually rises further than these do. At 100 K these wavevectors give 3.3, which may be far off, since they stand poorly for the lowest modes.", "At 300 K the coefficient is the mean Grüneisen parameter, 1.62, times the heat capacity, 2.90 J/(K cm³), over three times the bulk modulus, 221.0 GPa by Reuss's bound, all at the volume that zero-point motion gives at 0 K. The first two multiply to the thermal pressure coefficient, by which the pressure rises at fixed volume: 4.69 MPa/K. The full quasi-harmonic approximation, which lets the crystal soften as it swells, gives 7.8 × 10⁻⁶/K, and in insulators tends to overshoot. Here the full approximation takes each frequency as a straight line in the strain. In our test on seven cubic crystals, a fifth to a third of its rise over the first-order value came from that simplification.", "The lowest third of the modes, at 181 cm⁻¹ on average and with 38% of their kinetic energy on O, have a Grüneisen parameter of 1.96, and add 3.6 × 10⁻⁶/K to the mean coefficient. For the middle third (353 cm⁻¹, 68% on O) those are 1.25 and 1.9, and for the highest (594 cm⁻¹, 93% on O) 1.56 and 1.6. In the coarser set of wavevectors the parameters differ from these by up to 1.28, and the frequencies by up to 6%. Modes with a negative Grüneisen parameter cancel 4% of what the rest adds. In the coarser set that share is 0%.", "If the cell were held, the thermal pressure would grow by 5.04 across c and 3.95 along c, in MPa/K. The compliances that turn that into strain, at the volume of 0 K, are S₁₁ + S₁₂ = 2.63, S₁₃ = −1.09 and S₃₃ = 3.61 per TPa.", "Zero-point motion changes the static crystal's volume by +0.65%, and warming to 300 K by a further +0.38%, which makes 10.77 Å³ per atom. That takes the bulk modulus from the static crystal's 226.6 GPa to 217.5. The heat capacity at 300 K is 18.8 J/(K·mol of atoms) at constant volume, and 19.0 at constant pressure.", "The calculated modes' frequencies follow, in cm⁻¹ at the volume of 0 K, with each one's Grüneisen parameter under an even pressure in brackets. At Z, which stands for 25.0% of the zone: 2 × 40 (7.71), 2 × 68 (15), 2 × 79 (17), 2 × 127 (0.75), 2 × 172 (1.62), 2 × 181 (−2.64), 2 × 232 (1.83), 2 × 248 (0.56), 2 × 291 (0.41), 2 × 298 (2.31), 2 × 311 (1.75), 2 × 313 (−0.13), 2 × 324 (0.94), 2 × 338 (0.77), 2 × 372 (1.82), 2 × 373 (2.64), 2 × 435 (0.25), 2 × 443 (1.70), 2 × 453 (1.69), 2 × 509 (1.38), 2 × 510 (2.11), 2 × 513 (1.63), 2 × 601 (1.39), 2 × 603 (1.75), 2 × 616 (1.64), 2 × 712 (0.86), 2 × 829 (0.97). At R, which stands for 50.0% of the zone: 2 × 87 (1.30), 2 × 138 (−0.02), 2 × 144 (0.61), 2 × 182 (−0.28), 2 × 191 (1.39), 2 × 226 (0.66), 2 × 231 (2.44), 2 × 259 (0.64), 2 × 271 (0.31), 2 × 284 (0.85), 2 × 293 (1.63), 2 × 304 (1.13), 2 × 320 (0.64), 2 × 357 (1.40), 2 × 370 (1.71), 2 × 387 (1.21), 2 × 417 (0.96), 2 × 436 (1.99), 2 × 454 (1.39), 2 × 484 (1.44), 2 × 516 (1.37), 2 × 558 (1.98), 2 × 576 (2.04), 2 × 591 (1.58), 2 × 677 (1.40), 2 × 715 (1.34), 2 × 817 (0.92). At A, which stands for 25.0% of the zone: 2 × 62 (3.86), 2 × 91 (0.72), 2 × 153 (0.18), 2 × 161 (−1.12), 2 × 204 (1.10), 2 × 237 (2.95), 2 × 239 (0.47), 2 × 243 (1.64), 2 × 245 (2.02), 2 × 285 (−0.39), 2 × 289 (−0.16), 2 × 333 (3.25), 2 × 335 (3.04), 2 × 335 (0.52), 2 × 366 (−0.11), 2 × 393 (1.52), 2 × 404 (1.47), 2 × 436 (2.23), 2 × 440 (1.15), 2 × 473 (1.61), 2 × 492 (2.66), 2 × 509 (1.63), 2 × 530 (1.16), 2 × 606 (1.66), 2 × 676 (1.36), 2 × 728 (1.31), 2 × 820 (0.95).", "In DFT the crystal has no imaginary mode at the wavevectors that were calculated for these numbers, near the volume that zero-point motion gives it. It is stable throughout the zone in the learned potential PET-OMat, on a structure that the potential relaxed and DFT didn't. Left out are defects, melting and other changes of phase, and any anharmonicity beyond the modes' shift with strain. The spins are held in their order of 0 K at every temperature, so the change of volume as that order is lost, as in Invar, is left out too, as is their heat capacity. Heat's excitation of an ion's low-lying d or f levels isn't calculated, so where such levels are unequally filled the axes can be far off.", "A separate calculation of its harmonic spectrum, by frozen waves, found no imaginary mode at its own wavevectors."]}, "run_times": {"this_property": ["The learned potential PET-OMat, relaxation, and quasi-harmonic phonons in supercells (18-atom unit cell): 2.5 min on 4 vCPUs (AMD EPYC).", "r²SCAN+U single point, 122 runs (spin-polarised): from 17 s (18 atoms, 294 k-points) to 4.5 min (36 atoms, 160 k-points, 525 eV cutoff) on 16 vCPUs, summing to 5.6 h.", "Together these used 89 vCPU-hours."]}}